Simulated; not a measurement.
{"material": "Two layers of HfSe₂, antiparallel, at +4% biaxial strain", "series": ["Two layers of HfSe₂, antiparallel: the biaxial strain changes"], "method": "Plane-wave PAW DFT in VASP, with static nuclei and a dipole correction, for a free-standing stack. It's relaxed in r²SCAN+rVV10 at 380 eV and 12×12 k-points, and again in each of rev-vdW-DF2, optB86b-vdW and LDA, on that method's own lattice. The lattice is the lone layer's, with the stated strain (positive is tensile). HSE06-D3(BJ) gives single points on the r²SCAN+rVV10 structures, at 350 eV and 9×9 k-points. Levels are generalised Kohn–Sham ones, on the mesh and the lines of symmetry, or for HSE06 on its mesh and at the main method's edges and valleys. Spin–orbit coupling is left out unless it's named, and starts with spin were tried in r²SCAN+rVV10. Each layer's type of structure is assumed, and it may never have been made in that form. The whole upper layer is shifted along the cell's long diagonal, and at each shift only its mean place in the plane is held. Each stacking keeps its symmetry, which in the hollows is threefold. Barriers and stresses are read from a Fourier series through those energies and slopes. Real bilayers switch by moving their walls, so the barrier gives no coercive field. The FFT grids are set by hand, so that compared runs share them, and VASP warns wherever one is under its accurate size.", "definitions": "In the eclipsed stacking the facing anions lie over each other, and the hollow ones are a third and two thirds of the cell's long diagonal from it. A stacking's letters are its planes' sites from the bottom, with capitals for the anions and a space between layers. Two layers are parallel if the sites run the same way from the first plane of each to its second. The binding energy is against the layers alone on the same lattice, per area of one interface, and a spacing is between the facing planes of atoms. The potential's step is the electrostatic potential in the vacuum above less that below, and so is positive where the dipole points up. An electron's vacuum level is that much higher below than above. The polarisation is the dipole per area, which is ε₀ times the step. The moved electrons are those that cross the middle of a gap as the layers are put together.", "known_errors": ["Against measurements, r²SCAN+rVV10's mean absolute error, as a share of their mean, is 16% for the steps of BN's and four dichalcogenides' parallel stacks of 2 to 6 layers (chiefly Wang et al., arXiv:2108.07659, and Cao et al., arXiv:2407.20303; 14 values, mostly too low; 18% in changes between like cases, with 13 of 16 the right way; mark met); 2.8% for a BN bilayer's steps up to 1.7 GPa (arXiv:2609.30491; 5 values, mostly too high; 13% in changes between like cases, with 10 of 10 the right way; mark met); 6% for the splittings at K between the layers of WSe₂ (2 values; 36% in changes between like cases, with 1 of 1 the right way; mark met); 7% for bilayers' shear modes (10 values, mostly too low; 29% in changes between like cases, with 4 of 4 the right way; mark met); 6% for their breathing modes (7 values, mostly too low; 48% in changes between like cases, with 5 of 5 the right way; mark met); 51% for a shear wall's width in WS₂ (Weston et al., arXiv:1911.12664, who don't define it; 1 value, too high; mark missed); 0.3% for hexagonal layers' lattice constants, against their bulk crystals' (11 values, mostly too high; 2.2% in changes between like cases, with 53 of 53 the right way; mark met); 1.6% for the distances between layers' middles, against their bulk crystals' (13 values, mostly too high; 3.4% in changes between like cases, with 67 of 67 the right way; mark met). The marks are our own, and were set beforehand.", "Barriers and binding energies weren't checked against measurements. In an early sample of these bilayers, the bridge's energy differs from the RPA's by 6% (40 cases, and 30% at worst) in r²SCAN+rVV10, and by 77% (40 cases, mostly above, and 124% at worst) in HSE06-D3(BJ). Neither the RPA nor HSE06-D3(BJ) has its own spacings, on which that energy depends steeply.", "The LDA has no long-range dispersion. Its binding energies in an early sample of bilayers differ from r²SCAN+rVV10's by 34% (144 cases, mostly below, and 50% at worst).", "In an early sample, Quantum ESPRESSO differs from VASP by 7% (47 cases, mostly below, and at worst −9.9 against +1.9 mV) in the step, and 11% (56 cases, mostly below, and 18% at worst) in the bridge's energy. Each such percentage is the sum of the differences' sizes over the sum of the values'. A later case can differ by more than the sample's worst.", "A Janus layer's own step differs between the codes through Quantum ESPRESSO's potentials, which were made for PBE. In one MoSSe layer its step is 11% under VASP's with PseudoDojo's and 5% over with SG15's, while harder potentials move VASP's by under 2%.", "Band edges and gaps weren't checked against measurements. These methods' gaps, HSE06's included, are usually under a free layer's quasiparticle gap."], "layers_from_the_bottom": [{"layer": "HfSe₂", "structure": "octahedral (T)", "r²SCAN+rVV10": {"own_lattice_constant_A": 3.748, "strain_percent": 4.0, "size_of_its_own_step_V": 0.0}}], "symmetry": "The two hollow stackings are each other's mirror images, with the same energy and opposite dipoles. So only the first is listed, and the bridge and the eclipsed stacking have no vertical dipole.", "lattice_constant_A": {"r²SCAN+rVV10": 3.898, "rev-vdW-DF2": 3.883, "optB86b-vdW": 3.878, "LDA": 3.821}, "binding_energy_in_the_lower_hollow_meV_per_A2": {"r²SCAN+rVV10": 15.11, "LDA": 10.46}, "stackings": {"first hollow": {"sites": "AbC AcB", "spacing_A": {"r²SCAN+rVV10": 3.198, "rev-vdW-DF2": 3.116, "optB86b-vdW": 3.122, "LDA": 2.987}, "potential's_step_mV": {"r²SCAN+rVV10": 30.8, "rev-vdW-DF2": 45.8, "optB86b-vdW": 45.3, "LDA": 63.3, "HSE06-D3(BJ)": 24.1}, "upward_force_left_on_the_upper_layer_eV_per_A_per_cell": {"HSE06-D3(BJ)": -0.117}, "electrons_moved_up_1e12_per_cm2": {"r²SCAN+rVV10": [-0.71]}, "rise_of_the_mean_potential_at_the_atoms_between_the_layers_mV": {"r²SCAN+rVV10": 24.2, "rev-vdW-DF2": 37.4, "rev-vdW-DF2 with spin–orbit coupling": 37.2, "optB86b-vdW": 37.3, "LDA": 50.4, "HSE06": 18.2}, "shear_mode_of_rigid_layers_per_cm": {"r²SCAN+rVV10": 11.8, "optB86b-vdW": 11.8, "LDA": 11.7}, "breathing_mode_of_rigid_layers_per_cm": {"r²SCAN+rVV10": 25.8, "rev-vdW-DF2": 26.6, "optB86b-vdW": 26.4, "LDA": 28.0}, "gap_eV": {"r²SCAN+rVV10": 1.341, "rev-vdW-DF2": 0.874, "rev-vdW-DF2 with spin–orbit coupling": 0.684, "optB86b-vdW": 0.874, "LDA": 0.69, "HSE06": 1.714}, "valence_and_conduction_edges_against_the_vacuum_above_eV": {"r²SCAN+rVV10": [-6.215, -4.873], "rev-vdW-DF2": [-5.962, -5.088], "rev-vdW-DF2 with spin–orbit coupling": [-5.769, -5.085], "optB86b-vdW": [-5.92, -5.046], "LDA": [-5.866, -5.176], "HSE06": [-6.43, -4.716]}, "their_places": {"r²SCAN+rVV10": ["Γ, with 65% and 35% on the layers from the bottom", "M, with 28% and 72% on the layers from the bottom"], "rev-vdW-DF2 with spin–orbit coupling": ["Γ, with 68% and 32% on the layers from the bottom", "M, with 23% and 77% on the layers from the bottom"], "HSE06": ["Γ, with 61% and 39% on the layers from the bottom", "M, with 38% and 62% on the layers from the bottom"]}}, "bridge": {"sites": "midway between the hollows", "energy_over_the_first_hollow_meV_per_cell": {"r²SCAN+rVV10": 14.06, "LDA": 12.89, "HSE06-D3(BJ)": 23.18}, "spacing_A": {"r²SCAN+rVV10": 3.297, "LDA": 3.084}, "upward_force_left_on_the_upper_layer_eV_per_A_per_cell": {"HSE06-D3(BJ)": -0.115}}, "eclipsed": {"sites": "AbC CbA", "energy_over_the_first_hollow_meV_per_cell": {"r²SCAN+rVV10": 70.47, "LDA": 55.83, "HSE06-D3(BJ)": 117.71}, "spacing_A": {"r²SCAN+rVV10": 3.769, "rev-vdW-DF2": 3.661, "optB86b-vdW": 3.661, "LDA": 3.534}, "upward_force_left_on_the_upper_layer_eV_per_A_per_cell": {"HSE06-D3(BJ)": -0.101}}}, "sliding_between_the_hollows": {"change_in_the_step_from_the_first_to_the_second_mV": {"r²SCAN+rVV10": -61.7, "rev-vdW-DF2": -91.6, "optB86b-vdW": -90.7, "LDA": -126.7, "HSE06-D3(BJ)": -48.2}, "half_the_change_in_polarisation_pC_per_m": {"r²SCAN+rVV10": 0.273, "rev-vdW-DF2": 0.405, "optB86b-vdW": 0.401, "LDA": 0.561, "HSE06-D3(BJ)": 0.213}, "methods_agree_on_that_change's_sign": "yes", "barrier_from_the_lower_hollow_meV_per_cell": {"r²SCAN+rVV10": 14.06, "LDA": 12.89}, "barrier_from_the_lower_hollow_meV_per_A2": {"r²SCAN+rVV10": 1.068, "LDA": 1.019}, "largest_shear_stress_out_of_the_lower_hollow_MPa": {"r²SCAN+rVV10": 239.0, "LDA": 235.0}}, "lone_wall_between_opposite_domains": {"model": "These are worked out from each method's sliding curve and the layer's stiffness, by the continuum Frenkel–Kontorova model of two flat sheets that share the strain, and not from a cell with a wall in it. A shear wall runs along the slip, and a tensile one across it. The width is the slip over its steepest gradient.", "layer's_C11_and_C12_N_per_m": {"r²SCAN+rVV10": [61.7, 6.8], "rev-vdW-DF2": [56.4, 5.7], "optB86b-vdW": [56.9, 6.0], "LDA": [58.7, 5.7]}, "shear_wall's_energy_eV_per_nm": {"r²SCAN+rVV10": 0.643, "optB86b-vdW": 0.62, "LDA": 0.608}, "shear_wall's_width_nm": {"r²SCAN+rVV10": 4.51, "optB86b-vdW": 4.29, "LDA": 4.44}, "tensile_wall's_energy_eV_per_nm": {"r²SCAN+rVV10": 0.963, "optB86b-vdW": 0.926, "LDA": 0.905}, "tensile_wall's_width_nm": {"r²SCAN+rVV10": 6.75, "optB86b-vdW": 6.41, "LDA": 6.61}}, "r²SCAN+rVV10_along_the_long_diagonal": {"shift_from_the_eclipsed_stacking_A": [0.0, 1.125, 2.251, 2.813, 3.376], "energy_meV_per_cell": [70.47, 43.35, 0.0, 7.99, 14.06], "spacing_A": [3.769, 3.517, 3.198, 3.257, 3.297], "potential's_step_mV": [0.0, 8.0, 30.8, 22.1, 0.0]}, "r²SCAN+rVV10_structure_in_the_first_hollow": {"cell_A": [[3.376, -1.9491, 0.0], [3.376, 1.9491, 0.0], [0.0, 0.0, 24.0]], "fractional_positions": {"Se": "0.0000 0.0000 0.3091; 0.6667 0.6667 0.4334; 0.0000 0.0000 0.5666; 0.3333 0.3333 0.6909", "Hf": "0.3333 0.3333 0.3712; 0.6667 0.6667 0.6288"}}, "run_times": ["r²SCAN+rVV10 relaxation in VASP, 8 runs (3 to 6 atoms): 121 to 332 s each on 8 vCPUs (AMD EPYC).", "r²SCAN+rVV10 relaxation in VASP, 4 runs (6 atoms): 421 to 612 s each on 16 vCPUs (AMD EPYC, Intel Xeon).", "r²SCAN+rVV10 single point and bands in VASP (6 atoms): 205 s on 16 vCPUs (AMD EPYC).", "r²SCAN+rVV10 single points in VASP (6 atoms): 1,143 s on 8 vCPUs (AMD EPYC).", "rev-vdW-DF2 relaxation in VASP, 10 runs (3 to 6 atoms): 33 to 326 s each on 8 vCPUs (AMD EPYC, Intel Xeon).", "rev-vdW-DF2 single point and bands in VASP (6 atoms): 56 s on 8 vCPUs (Intel Xeon).", "rev-vdW-DF2 single point and bands with spin–orbit coupling in VASP (6 atoms): 306 s on 16 vCPUs (AMD EPYC).", "rev-vdW-DF2 single points in VASP (6 atoms): 351 s on 8 vCPUs (AMD EPYC).", "optB86b-vdW relaxation in VASP, 10 runs (3 to 6 atoms): 48 to 310 s each on 8 vCPUs (AMD EPYC).", "optB86b-vdW single point and bands in VASP (6 atoms): 122 s on 8 vCPUs (AMD EPYC).", "optB86b-vdW single points in VASP (6 atoms): 291 s on 8 vCPUs (AMD EPYC).", "LDA relaxation in VASP, 10 runs (3 to 6 atoms): 20 to 515 s each on 8 vCPUs (AMD EPYC, Intel Xeon).", "LDA single point and bands in VASP (6 atoms): 74 s on 8 vCPUs (AMD EPYC).", "LDA single points in VASP (6 atoms): 174 s on 8 vCPUs (AMD EPYC).", "HSE06-D3(BJ) single point in VASP, 3 runs (6 atoms): 575 to 1,130 s each on 32 vCPUs (AMD EPYC, Intel Xeon).", "r²SCAN+rVV10 single points with spin in VASP (6 atoms): 549 s on 8 vCPUs (AMD EPYC).", "r²SCAN+rVV10 single points of the layers, together and alone, in VASP (6 atoms): 330 s on 8 vCPUs (AMD EPYC)."]}